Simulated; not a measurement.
{"formula": "Ga7AlSb8", "space_group": "F-43m", "property": "point defect", "of": {"defect": "Al on Ga's site", "site": ["Ga", "24g", 0.0002, 0.25, 0.25]}, "method": {"name": "r²SCAN+rVV10 supercell at one k-point, searched from several starting structures in PBEsol, corrected for its size, and set against HSE06's band edges, with the energies of the states that are stable or nearly so from a larger supercell of 128 atoms", "program": "VASP 6.6.1, with our DFT code for the band edges and the permittivity, and pydefect 0.10.1 for the correction", "known_error": "This sort of defect wasn't checked systematically, but donors' levels deeper than 0.1 eV were 0.4 eV from measured ones on average, and anion vacancies' 0.6 eV; formation energies were 0.5 eV off for Schottky and Frenkel pairs, nearly all in halides, and a like calculation of neutral oxygen vacancies was 0.8 eV off; those tests had no larger supercell."}, "notes": ["An electron that might trap itself beside it wasn't sought. Only the nearest neighbours are listed, so longer bonds may be left out. An element's sites are numbered in the order in which the structure lists them.", "The remaining notes are on the crystal's structure and ground state.", "Without spin–orbit coupling, a narrow gap in r²SCAN+rVV10 of a compound of Sb, Te, Hg or Tl can be too wide as well as too narrow.", "With spin–orbit coupling a gap in r²SCAN+rVV10 is usually too narrow, so it needn't be nearer the real one than the gap without."], "values": {"host_band_gap_eV": 0.93, "stable_charges": [0], "transition_levels": [], "formation_energy_with_fermi_level_at_valence_band_top_eV": {"0": 0.04}, "formation_energy_with_fermi_level_in_mid_gap_eV": 0.04, "growth_for_these_energies": {"favours_the_defect": "most", "chemical_potentials_from_elements_at_0_K_eV": {"Al": -0.47, "Ga": -0.41}, "in_equilibrium_with": ["solid AlSb from the Materials Project", "solid GaSb from the Materials Project"]}}, "structure": {"cell": {"a": 12.222}, "sites": [["Ga", "4a", 0, 0, 0], ["Ga", "24g", 0.0002, 0.25, 0.25], ["Al", "4b", 0.5, 0.5, 0.5], ["Sb", "16e", 0.3746, 0.3746, 0.3746], ["Sb", "16e", 0.875, 0.875, 0.875]], "relaxed_in": "r²SCAN+rVV10", "starting_structure": "an ordered model of a disordered alloy, made by putting other elements into a structure from the Materials Project or the Crystallography Open Database and relaxing it with the learned potential PET-OMat"}, "ground_state": {"method": "r²SCAN+rVV10", "program": "our DFT code", "energy_above_hull_meV_per_atom": 1, "magnetic_order": "none"}, "notes_on_the_results": {"notes": ["Charges from +2 to −2 were calculated, in a supercell of 64 atoms whose images lie 12.2 Å apart. There, at one mean-value k-point, away from Γ, VASP relaxed 33 defect structures with PBEsol, and then, with r²SCAN+rVV10, the best at each charge that the defect held. A relaxation stops, often at its first step in the second functional, once it is predicted to gain under 4 meV more in the first or 8 meV in the second, and that gain is counted. One that runs out of steps may have up to 50 meV left. The size correction (after Kumagai and Oba) uses a static permittivity of 15.6. Each of two sites of Ga had its own search through the charges. The numbers here are for the site Ga2, on which the defect costs least in r²SCAN+rVV10, to within 0.1 eV, in mid-gap.", "Aligned by the mean electrostatic potential, HSE06's valence-band top lies 0.15 eV below r²SCAN+rVV10's, and its conduction-band bottom 0.22 eV above r²SCAN+rVV10's, whose gap is 0.56 eV with the supercell's settings. These values leave out spin–orbit coupling, which narrows the ground state's gap by 0.21 eV. Unless it is said below, a deep level stays put while those edges move, so its depth changes by that edge's shift.", "With r²SCAN+rVV10, VASP also relaxed the states that are stable or nearly so in a larger supercell, of 128 atoms whose images lie 17.3 Å apart, and corrected them likewise. That changed their energies by +0.01 eV at 0. The results include those changes, while the structures and any other state's energy are the first cell's. Counting from the valence-band top, the first cell alone gave no level in the gap.", "The defect is neutral at every Fermi level, with no level in the gap.", "At a charge of 0, it has 4 Sb at 2.66 Å, where Ga had 4 Sb at 2.64 Å.", "These energies put the crystal 1 meV per atom above its competing phases of other formulas, which is within the functional's error, so it is taken as level with them, which narrows the chemical potentials' range or fixes them.", "The levels on the other site are only for information, and are from r²SCAN+rVV10's energies in the first supercell, counted from HSE06's valence-band top. On Ga1 it costs 0.01 eV more in mid-gap, and has no level in the gap."]}, "run_times": {"this_property": ["Our DFT code, r²SCAN single point, 2 runs (16 atoms): 11 s (3×3×3 k-mesh) and 19 s (5×5×5 k-mesh) on 4 vCPUs (AMD EPYC).", "Our DFT code, r²SCAN single point with band energies (16 atoms, 4×4×4 k-mesh, bands at 32 k-points): 13 s on 16 vCPUs (AMD EPYC).", "Our DFT code, r²SCAN single point with band energies, 3 runs (16 atoms, 4×4×4 k-mesh): from 15 s (bands at 4 k-points) to 25 s (bands at 11 k-points) on 4 vCPUs (AMD EPYC), summing to 61 s.", "Our DFT code, HSE06 single point with band energies (16 atoms, 4×4×4 k-mesh, bands at 1 k-point): 1.8 min on 16 vCPUs (AMD EPYC).", "Our DFT code, r²SCAN DFPT Γ-point phonons, permittivity and Born charges with their ground state (16 atoms, 5×5×5 k-mesh, further k-points of its own for the field's response): 2.7 min on 16 vCPUs (AMD EPYC).", "pydefect, finite-size charge corrections, 27 runs: 2 to 3 s each on 4 vCPUs (Intel Xeon), summing to 77 s.", "Its runs, timed or not, include those on the perfect crystal, and any on an element, but not those behind its hull of competing phases."]}}